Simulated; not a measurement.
{"formula": "Mg2Cu", "space_group": "Fddd", "property": "relaxed structure and ground state", "method": {"name": "r²SCAN+D4", "program": "dft", "in_general": "The crystal is relaxed with density functional theory in a plane-wave PAW code, using r²SCAN+D4, with spin. That is r²SCAN, a meta-GGA functional, with the D4 correction for dispersion forces. DFT starts from a learned potential's guess (PET-MAD or PET-OMat) where that lies near the starting structure, and from the starting structure too where the guess goes far. A few collinear magnetic orders are tried wherever a moment survives, and the relaxation keeps the starting symmetry unless such an order lowers it. All this is at 0 K, for perfectly ordered crystals, without zero-point energy, spin–orbit coupling or a Hubbard U. D4 adds an attraction between pairs of atoms, whose strength goes by their elements, their numbers of neighbours and their estimated charges, and a term for triples. For many elements the pairs' strength can change abruptly with the number of neighbours, which put steps of up to 40 meV per atom in the energies of their measured crystals as we scaled the cells. Such steps turned up with Be, Na, Mg, K, Ca, Cr, Mn, Fe, Co, Ni, Rb, Sr, Tc, Ru, Pd, In, Sn, Cs, Ba, Eu, Re, Os, Tl and Pb, though seldom with some of them. Smaller ones, of up to about 7 meV per atom, also turned up with some of the other elements, most often Mo and W."}, "notes": ["The dispersion term of r²SCAN+D4 can change abruptly with an atom's number of neighbours. As we scaled measured crystals' cells, this put steps of up to 29 meV per atom in the energies of some with Mg. We didn't check this crystal or its elements' references for such a step. One could make its cell and energy wrong."], "values": {"volume_Å3_per_atom": 17.58, "density_g_per_cm3": 3.53, "formation_energy_eV_per_atom": -0.071, "band_gap_eV": 0.0, "magnetic_order": "none"}, "structure": {"origin_choice": 2, "cell": {"a": 5.205, "b": 8.935, "c": 18.149}, "sites": [["Mg", "16f", 0.125, 0.2909, 0.125], ["Mg", "16g", 0.125, 0.125, 0.5414], ["Cu", "16g", 0.125, 0.125, 0.2515]], "relaxed_in": "r²SCAN+D4", "starting_structure": "a measured one from the Crystallography Open Database", "before_relaxation": {"space_group": "Fddd", "origin_choice": 2, "cell": {"a": 5.284, "b": 9.07, "c": 18.25}, "sites": [["Mg", "16f", 0.125, 0.286, 0.125], ["Mg", "16g", 0.125, 0.125, 0.536], ["Cu", "16g", 0.125, 0.125, 0.253]]}}, "measured": ["Measured at an unlisted temperature: a = 5.284 Å, b = 9.070 Å and c = 18.250 Å (Zeitschrift für Metallkunde 42, 321, 1951; COD 1525235). The relaxed volume is 3.5% smaller. In the measured cell, the relaxed fractional coordinates put every atom within 0.10 Å of its measured place."], "notes_on_the_results": {"notes": ["Relaxed Mg₂Cu: space group Fddd, 12 atoms in the primitive cell, 17.58 Å³ per atom, 3.53 g/cm³", "Neighbours: Mg1 has 4 Cu (2 at 2.70 and 2 at 2.73 Å) and 11 Mg at 2.96 to 3.37 Å. Mg2 has 4 Cu (2 at 2.68 and 2 at 2.72 Å) and 11 Mg at 2.99 to 3.37 Å. Cu has 2 Cu at 2.59 Å and 8 Mg at 2.68 to 2.73 Å.", "Formation energy: −0.071 eV per atom, from hcp Mg (space group P6_3/mmc) and fcc Cu (space group Fm-3m).", "Magnetism: no moments. No lower state came from starting with parallel spins.", "Band gap (r²SCAN+D4): none, so it is a metal. Its electrons could fill whole bands, but these overlap the next by at least 1.49 eV. The density of states at the Fermi level, averaged over about 0.1 eV, is 0.28 per eV per atom."]}, "run_times": {"this_calculation": ["r²SCAN+D4 single point, 4 runs (12 atoms): from 13 s (189 k-points, light settings) to 29 s (189 k-points, spin-polarised, light settings) on 4 vCPUs, summing to 88 s.", "r²SCAN+D4 single point (12 atoms, 448 k-points): 6 s on 16 vCPUs (AMD EPYC).", "r²SCAN+D4 relaxation, 2 runs (12 atoms): 7 s (192 k-points, 5 steps) and 10 s (448 k-points, 4 steps) on 16 vCPUs (AMD EPYC).", "r²SCAN+D4 single point with band energies (12 atoms, 256 k-points, bands at 184 k-points): 9 s on 16 vCPUs (AMD EPYC).", "Together these used 14 vCPU-minutes."]}}